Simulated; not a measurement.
{"formula": "Cs4Mn3Cl10", "space_group": "I4/mmm", "property": "phonon spectrum", "method": {"name": "harmonic phonons by finite displacements in r²SCAN+U+rVV10", "program": "The DFT code for the forces and phonopy 4.13 for the interpolation, with our own scripts for the force constants and sums", "known_error": "In our tests of r²SCAN on magnetic insulators, mostly with a U, the highest optical frequency at Γ, without any longitudinal shift, was typically 1% from the measured one and at worst 35% (17 crystals), and the entropy, which lacks the spins' part, up to 22% too low (4)."}, "notes": ["The force constants are from frozen waves at 5 distinct wavevectors, on a superlattice that is at least 10 Å across.", "Its magnetic state has less symmetry than its space group, as has any distortion that comes with it, which can split modes, and where it makes two kinds of one named point, the softer is listed.", "The LO–TO splitting is from Born charges and ε∞ found by perturbation theory with PBEsol+U, on the crystal as relaxed in PBEsol+U, with a U of 3.9 eV on Mn, so the longitudinal modes and the highest frequency are less sure than the rest.", "The optical frequencies at Γ are without the shift of the longitudinal modes.", "The sums over the modes are given whether or not the crystal survives to each temperature, and leave out anharmonicity, thermal expansion and the spins' part.", "An instability between the calculated wavevectors could be missed, as could a weak one to a uniform strain.", "The Debye temperature is that of a Debye spectrum with the same mean frequency, and can lie far from the usual one, which rests on the sound waves.", "The dispersion's lines are in the reciprocal axes of the conventional cell, and run from Γ up to the wave that doubles the primitive cell. A point with * is interpolated, which is least sure for the lowest branches, and can make a real mode imaginary. At ζ = 0 the longitudinal modes have their shift for that direction. The moments make some equivalent directions unlike. Each line is only one of those, and its indices don't say which.", "Wavevectors q are in the reciprocal axes of the conventional cell.", "The remaining notes are on the crystal's structure and ground state.", "In our tests on five chlorides and bromides, the gap in r²SCAN with a U was up to 1.5 eV too narrow.", "r²SCAN+U+rVV10 can choose the wrong magnetic order, or give one to a crystal that really has none."], "caution": "Some of these results are doubtful; see the notes after them.", "values": {"has_imaginary_modes": null, "highest_frequency_cm-1": 283, "optical_frequencies_at_gamma_cm-1": [25, 25, 41, 41, 53, 53, 55, 60, 74, 75, 75, 76, 76, 76, 76, 84, 93, 108, 108, 109, 109, 116, 116, 116, 119, 119, 120, 120, 120, 121, 122, 122, 122, 122, 122, 139, 164, 169, 217, 220, 224, 224, 227, 227, 227, 227, 245, 252], "highest_longitudinal_frequency_at_gamma_cm-1": 265, "frequencies_at_zone_boundary_cm-1": {"q = (0, 0, 1)": [7, 7, 22, 22, 31, 37, 42, 42, 53, 53, 69, 72, 75, 75, 76, 76, 76, 76, 78, 106, 108, 108, 109, 109, 116, 116, 116, 118, 119, 119, 120, 120, 120, 121, 122, 122, 122, 122, 162, 164, 169, 224, 224, 226, 227, 227, 227, 227, 232, 256, 264], "q = (1/2, 0, 1/2)": [50, 51, 54, 54, 56, 56, 57, 58, 59, 61, 62, 72, 72, 77, 78, 85, 86, 89, 101, 103, 112, 113, 113, 116, 118, 121, 123, 123, 126, 126, 127, 127, 129, 130, 138, 149, 152, 155, 157, 182, 185, 187, 190, 203, 217, 219, 223, 224, 245, 257, 262], "q = (1/2, 1/2, 0)": [52, 52, 57, 57, 59, 59, 59, 60, 60, 60, 61, 61, 73, 74, 75, 80, 80, 82, 84, 98, 99, 99, 116, 116, 116, 134, 134, 143, 146, 146, 147, 149, 152, 152, 154, 154, 155, 158, 159, 180, 180, 182, 182, 182, 182, 186, 204, 213, 269, 278, 283]}, "dispersion_cm-1": {"(ζ, 0, 0)": {"ζ = 0": [0, 0, 0, 25, 25, 41, 41, 53, 53, 55, 60, 74, 75, 75, 76, 76, 76, 76, 84, 93, 108, 109, 109, 109, 116, 116, 116, 119, 120, 120, 120, 120, 121, 121, 122, 122, 122, 139, 164, 164, 169, 217, 220, 224, 224, 227, 227, 227, 245, 252, 265], "ζ = 1/2*": [50, 51, 54, 55, 56, 56, 57, 58, 59, 61, 62, 72, 72, 77, 78, 86, 87, 87, 101, 102, 113, 113, 113, 116, 118, 121, 123, 123, 126, 127, 127, 127, 129, 131, 138, 150, 151, 156, 156, 182, 184, 188, 190, 203, 217, 219, 223, 223, 246, 257, 262], "ζ = 1": [7, 7, 22, 22, 31, 37, 42, 42, 53, 53, 69, 72, 75, 75, 76, 76, 76, 76, 78, 106, 108, 108, 109, 109, 116, 116, 116, 118, 119, 119, 120, 120, 120, 121, 122, 122, 122, 122, 162, 164, 169, 224, 224, 226, 227, 227, 227, 227, 232, 256, 264]}, "(ζ, ζ, 0)": {"ζ = 0": [0, 0, 0, 25, 25, 41, 41, 53, 53, 55, 60, 74, 75, 75, 76, 76, 76, 76, 84, 93, 108, 109, 109, 109, 116, 116, 116, 119, 120, 120, 120, 120, 121, 121, 122, 122, 122, 139, 164, 164, 169, 217, 220, 224, 224, 227, 227, 227, 245, 252, 265], "ζ = 1/4*": [41, 43, 46, 49, 51, 51, 56, 57, 61, 63, 63, 65, 89, 89, 90, 90, 94, 94, 95, 96, 100, 102, 103, 105, 112, 125, 128, 131, 131, 132, 132, 137, 139, 139, 142, 145, 147, 156, 156, 165, 169, 176, 195, 197, 201, 201, 214, 215, 269, 273, 275], "ζ = 1/2": [52, 52, 57, 57, 59, 59, 59, 60, 60, 60, 61, 61, 73, 74, 75, 80, 80, 82, 84, 98, 99, 99, 116, 116, 116, 134, 134, 143, 146, 146, 147, 149, 152, 152, 154, 154, 155, 158, 159, 180, 180, 182, 182, 182, 182, 186, 204, 213, 269, 278, 283]}, "(0, 0, ζ)": {"ζ = 0": [0, 0, 0, 25, 25, 41, 41, 53, 53, 55, 60, 74, 75, 75, 76, 76, 76, 76, 87, 93, 108, 108, 109, 109, 116, 116, 116, 119, 119, 120, 120, 120, 121, 122, 122, 122, 122, 123, 162, 164, 170, 220, 224, 224, 227, 227, 227, 227, 240, 252, 264], "ζ = 1/2*": [5, 5, 17, 23, 23, 42, 42, 47, 53, 53, 66, 73, 75, 75, 76, 76, 76, 76, 81, 100, 108, 108, 109, 109, 116, 116, 116, 119, 119, 120, 120, 120, 121, 121, 122, 122, 122, 122, 162, 164, 169, 223, 224, 224, 227, 227, 227, 227, 236, 254, 264], "ζ = 1": [7, 7, 22, 22, 31, 37, 42, 42, 53, 53, 69, 72, 75, 75, 76, 76, 76, 76, 78, 106, 108, 108, 109, 109, 116, 116, 116, 118, 119, 119, 120, 120, 120, 121, 122, 122, 122, 122, 162, 164, 169, 224, 224, 226, 227, 227, 227, 227, 232, 256, 264]}}, "density_of_states": {"bin_width_cm-1": 20, "percent_of_modes": [0, 2, 15, 9, 13, 12, 13, 11, 5, 5, 6, 2, 1, 5, 0]}, "mean_frequency_cm-1": 125, "mean_frequency_by_element_cm-1": {"Cs": 61, "Mn": 146, "Cl": 144}, "debye_temperature_of_the_mean_frequency_K": 240, "widest_gap_cm-1": 0, "zero_point_energy_meV_per_atom": 23.3, "vibrational_free_energy_meV_per_atom": {"50 K": 22, "100 K": 16, "200 K": -10, "298 K": -47, "600 K": -206, "1000 K": -476}, "vibrational_entropy_J_per_K_mol_atoms": {"50 K": 6.5, "100 K": 17.0, "200 K": 31.8, "298 K": 41.2, "600 K": 58.3, "1000 K": 70.9}, "isochoric_heat_capacity_J_per_K_mol_atoms": {"50 K": 11.1, "100 K": 18.9, "200 K": 23.0, "298 K": 24.0, "600 K": 24.7, "1000 K": 24.9}, "isochoric_specific_heat_at_298_K_J_per_g_K": 0.389, "mean_on_site_force_constant_N_per_m": {"Cs": 32, "Mn": 77, "Cl": 50}, "rms_displacement_along_one_axis_at_298_K_Å": null, "rms_displacement_along_one_axis_at_0_K_Å": null, "rms_displacement_by_axis_at_298_K_Å": null}, "structure": {"cell": {"a": 5.099, "c": 37.121}, "sites": [["Cs", "4e", 0, 0, 0.2987], ["Cs", "4e", 0, 0, 0.4322], ["Mn", "2a", 0, 0, 0], ["Mn", "4e", 0, 0, 0.1381], ["Cl", "4c", 0, 0.5, 0], ["Cl", "4e", 0, 0, 0.0686], ["Cl", "4e", 0, 0, 0.2056], ["Cl", "8g", 0, 0.5, 0.1363]], "relaxed_in": "r²SCAN+U+rVV10 (U = 1.7 eV on Mn)", "starting_structure": "a calculated one from the Alexandria database"}, "ground_state": {"method": "r²SCAN+U+rVV10", "program": "dft", "energy_above_hull_meV_per_atom": 2, "magnetic_order": "antiferromagnetic"}, "notes_on_the_results": {"notes": ["The mode of 7 cm⁻¹ at the zone-boundary point q = (0, 0, 1) is within the calculation's noise of zero, and so might be imaginary.", "The zone's boundary is listed only where a wave doubles the cell. The softest mode there has 50% of its kinetic energy on Cs, 34% on Cl and 16% on Mn, and moves the atoms mostly perpendicular to c.", "The spectrum has no gap wider than 6 cm⁻¹.", "A mode at Γ or on the zone's boundary is too soft, beside the calculation's noise, to be sure of its frequency or that it's real, so the displacements are unsettled and may be far off, and the sums at 50 to 200 K are less sure than the rest.", "The forces are those of its calculated antiferromagnetic order at 0 K."]}, "run_times": {"this_property": ["r²SCAN+U+rVV10 single point, 76 runs (spin-polarised): from 20 s (34 atoms, 36 k-points) to 3.9 min (68 atoms, 18 k-points) on 16 vCPUs, summing to 1.9 h.", "PBEsol+U single point, 2 runs (34 atoms, spin-polarised): 12 s (24 k-points) and 14 s (42 k-points) on 16 vCPUs.", "PBEsol+U relaxation (34 atoms, 24 k-points, spin-polarised, 6 steps): 18 s on 16 vCPUs (AMD EPYC).", "PBEsol+U single point with band energies, 2 runs (34 atoms, 42 k-points, spin-polarised): 33 s (bands at 26 k-points) and 34 s (bands at 28 k-points) on 16 vCPUs (AMD EPYC).", "PBEsol+U DFPT permittivity and Born charges with their ground state (34 atoms, 24 k-points, further k-points of its own for the field's response, spin-polarised): 47 s on 16 vCPUs (AMD EPYC).", "phonopy, phonon spectrum and thermal properties from given force constants (17 atoms): 3 s on 4 vCPUs (AMD EPYC).", "phonopy, phonon density of states from given force constants (17 atoms): 2 s on 4 vCPUs (AMD EPYC).", "phonopy, phonon dispersion from given force constants (17 atoms): 1 s on 4 vCPUs (AMD EPYC).", "Together these used 31 vCPU-hours."]}}